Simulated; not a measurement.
{"formula": "CaBiInBr6", "space_group": "P-31c", "property": "relaxed structure and formation energy", "method": {"name": "r²SCAN+rVV10", "program": "dft"}, "notes": ["A learned potential took the relaxation's first steps, and DFT finished it. No distortion of lower symmetry was looked for, except any that an order of spins or orbitals brings, so the crystal may be unstable against one.", "The values with spin–orbit coupling rest on a further run, with no atom moved. All the others leave it out. In our tests on four compounds of Pb, formation energies lay 0.12 eV per atom below measured enthalpies on average without the coupling, and 0.03 below with it.", "The hull is built from a list of measured and predicted phases of these elements, in the same method. Most of those were relaxed by a learned potential and then loosely by DFT, which in a few left the potential's cell as it was.", "Without spin–orbit coupling, which lowers free atoms of Tl, Pb, Bi and Po, the cohesive energy is too high.", "Through its 6 Br, Ca shares edges with 3 Bi, and corners with 6 In. Through its 6 Br, Bi shares edges with 3 Ca, and corners with 6 In. Through its 6 Br, In shares corners with 6 Ca and 6 Bi.", "Our list of phases has no other structure of this formula, so none was compared.", "Without spin–orbit coupling, the gap in r²SCAN+rVV10 of a compound of Pb, Bi or Po can be far wider than the real one, as it is in PbTe and Bi₂Te₃.", "With spin–orbit coupling a gap in r²SCAN+rVV10 is usually too narrow, so it needn't be nearer the real one than the gap without."], "structure": {"cell": {"a": 7.396, "c": 13.689}, "sites": [["Ca", "2c", "1/3", "2/3", 0.25], ["Bi", "2d", "2/3", "1/3", 0.25], ["In", "2b", 0, 0, 0], ["Br", "12i", 0.0019, 0.3664, 0.629]], "relaxed_in": "r²SCAN+rVV10", "before_relaxation": {"source": "a calculated one from the Alexandria database", "space_group": "P-31c", "cell": {"a": 7.494, "c": 14.41}, "sites": [["Ca", "2c", "1/3", "2/3", 0.25], ["Bi", "2d", "2/3", "1/3", 0.25], ["In", "2b", 0, 0, 0], ["Br", "12i", 0.003, 0.3651, 0.6349]]}}, "values": {"formation_energy_eV_per_atom": -1.277, "energy_above_hull_meV_per_atom": 57, "cohesive_energy_eV_per_atom": 3.09, "band_gap_eV": 2.63, "gap_is_direct": false, "least_direct_gap_eV": 2.71, "density_g_per_cm3": 4.32, "volume_Å3_per_atom": 36.02, "magnetic_order": "none", "formation_energy_with_spin_orbit_eV_per_atom": -1.232, "band_gap_with_spin_orbit_eV": 1.61, "least_direct_gap_with_spin_orbit_eV": 1.61, "dimensions_of_bonding": 3, "is_polar": false, "nearest_neighbours_Å": {"Bi–Br": 2.87, "Ca–Br": 2.89, "In–Br": 3.23}, "neighbours": {"Ca": "6 Br at 2.89 Å [CaBr₆ octahedron, angles 84 to 96°]", "Bi": "6 Br at 2.87 Å [BiBr₆ octahedron, angles 85 to 96°]", "In": "6 Br at 3.23 Å [InBr₆ octahedron]", "Br": "1 Bi at 2.87 Å, 1 Ca at 2.89 Å and 1 In at 3.23 Å"}, "lowest_mixture_of_other_formulas": [{"formula": "InBr3", "space_group": "C2/m", "share_of_atoms": 0.444, "formation_energy_eV_per_atom": -1.007, "structure_is_from": "the Materials Project"}, {"formula": "CaBr2", "space_group": "R-3m", "share_of_atoms": 0.333, "formation_energy_eV_per_atom": -2.298, "structure_is_from": "Alexandria"}, {"formula": "BiBr3", "space_group": "C2/m", "share_of_atoms": 0.148, "formation_energy_eV_per_atom": -0.814, "structure_is_from": "the Materials Project"}, {"formula": "Bi", "share_of_atoms": 0.074}], "energy_above_that_mixture_meV_per_atom": 57}, "notes_on_the_results": {"notes": ["The formation energy is relative to fcc Ca, rhombohedral Bi, fcc In and solid Br₂.", "The CaBr₂ in the mixture lies 7 meV per atom below a measured form, which is in space group Pnnm (COD 4031227).", "No moments survive from a start with parallel spins.", "The band gap is indirect, from Γ to a point near k = (0.48, −0.24, 0.26). The least direct gap lies at Γ. Here k is in the reciprocal axes of the conventional cell."], "on_the_method": {"known_error": "On compounds with a large volume per atom in our tests, it missed measured formation enthalpies by 0.06 eV per atom and volumes by 1.7% on average. Its competing phases and elements may have used any of our builds. Put on one zero, their energies agreed within 0.13 meV per atom in nine of ten, but about one magnetic run in fifty ended in another state."}}, "run_times": {"relaxation_and_ground_state": ["The learned potential PET-MAD, first guess at the structure, which DFT may not use (18 atoms): 8 s on 4 vCPUs (AMD EPYC).", "r²SCAN+rVV10 single point, 2 runs (18 atoms): 7 s (12 k-points) and 13 s (18 k-points, spin-polarised) on 4 vCPUs (AMD EPYC).", "r²SCAN+rVV10 relaxation, 2 runs (18 atoms): 9 s (75 k-points, 2 steps) and 15 s (18 k-points, 7 steps) on 16 vCPUs (Intel Xeon).", "r²SCAN+rVV10 single point with band energies, 3 runs (18 atoms, 18 k-points): from 16 s (bands at 33 k-points) to 21 s (bands at 29 k-points) on 16 vCPUs, summing to 54 s.", "r²SCAN+rVV10+SOC single point with band energies, 2 runs (18 atoms, 12 k-points): 24 s (bands at 10 k-points) and 24 s (with a search for the band edges over many further k-points) on 16 vCPUs (Intel Xeon).", "Together these used 35 vCPU-minutes."]}}